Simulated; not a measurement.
{"formula": "Co4Si", "space_group": "I4/m", "property": "Bader charges", "method": {"name": "r²SCAN, with Bader's analysis of the density", "program": "our DFT code", "known_error": "In our tests on over 100 crystals, our DFT code's and VASP's mean charges of an element differed by 0.01 e in the median, and by about 0.3 e at most, in perchlorates, where our DFT code's match a calculation with all the electrons."}, "notes": ["A Bader charge is not an oxidation state: in a salt it's usually smaller, and in an alloy it also counts how the atoms share the space.", "Our own script averages the atoms' charges, and gives any maximum of the density on a bond between two like atoms of a non-metal or metalloid to those atoms.", "Electrons between the atoms, as in an electride, count as an atom's unless the density has a maximum there.", "The remaining notes are on the crystal's structure and ground state.", "r²SCAN puts the magnetic metals Cr, Fe and Co too low in energy beside many of their compounds, so one that has been made can seem unstable, most of all where that element is among its competing phases.", "r²SCAN can give a metal moments that are too large, or that the real one lacks, and can choose the wrong order."], "caution": "The crystal's structure or ground state is in some doubt; see the notes after the results.", "values": {"mean_charges_e": {"Co": -0.02, "Si": 0.08}, "mean_basin_volumes_Å3": {"Co": 10.6, "Si": 11.9}}, "structure": {"cell": {"a": 5.488, "c": 3.594}, "sites": [["Co", "8h", 0.1972, 0.3969, 0], ["Si", "2a", 0, 0, 0]], "relaxed_in": "r²SCAN", "starting_structure": "a calculated one from the Alexandria database"}, "ground_state": {"method": "r²SCAN", "program": "our DFT code", "energy_above_hull_meV_per_atom": 84, "magnetic_order": "ferromagnetic"}, "notes_on_the_results": {"notes": ["The remaining notes are on the crystal's structure and ground state.", "Another structure of this formula, one from Alexandria in space group P-1, lies 11 meV per atom below the crystal."]}, "run_times": {"this_property": ["Our DFT code, r²SCAN single point with Bader charges, with its SCF unconverged (5 atoms, 2,048 k-points, spin-polarised): 4.7 min on 4 vCPUs (AMD EPYC).", "Our DFT code, r²SCAN single point with Bader charges (5 atoms, 2,048 k-points, spin-polarised): 59 s on 16 vCPUs (AMD EPYC).", "Together these used 35 vCPU-minutes."]}}